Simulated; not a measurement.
{"formula": "Pd5PbP", "space_group": "P4/mmm", "property": "plasma frequency and Fermi velocity", "method": {"name": "r²SCAN", "program": "The DFT code and BoltzTraP2 26.3.1", "known_error": "In our tests on 28 metals, its plasma frequencies missed the measured ones by 13% in the median and were mostly too high, most of all in the magnets Fe and FeSn, at 1.7 and 2.6 times the measured."}, "notes": ["BoltzTraP2 interpolated the bands from 175 irreducible k-points. The sums over the Fermi surface are at 300 K, without spin–orbit coupling. The plasma frequency is Drude's, unscreened. All electrons are taken to have one mean free path λ, which isn't calculated. Correlations that make electrons heavier are left out."], "structure": {"cell": {"a": 3.974, "c": 7.144}, "sites": [["Pd", "1a", 0, 0, 0], ["Pd", "4i", 0, 0.5, 0.3054], ["Pb", "1c", 0.5, 0.5, 0], ["P", "1b", 0, 0, 0.5]], "relaxed_in": "r²SCAN", "starting_structure": "a calculated one, made by putting other elements into a structure from the Materials Project or the Crystallography Open Database and relaxing it with the learned potential PET-OMat"}, "values": {"plasma_frequency_eV": 4.43, "rms_fermi_velocity_1e5_m_per_s": 5.86, "resistivity_times_mean_free_path_1e-16_ohm_m2": 16.1, "lowest_plasma_frequency_eV": 4.35, "highest_plasma_frequency_eV": 4.61, "resistivity_times_mean_free_path_along_best_axis_1e-16_ohm_m2": 16.1, "resistivity_times_mean_free_path_along_worst_axis_1e-16_ohm_m2": 16.2}, "ground_state": {"method": "r²SCAN", "program": "dft", "energy_above_hull_meV_per_atom": 0, "magnetic_order": "none"}, "notes_on_the_results": {"notes": ["The plasma frequency is 4.35 eV in the ab plane and 4.61 along c, with a root mean square of 4.43. On their own k-mesh, these sums have 0.35 states per eV and atom at the Fermi level.", "The resistivity times λ is 16.1 × 10⁻¹⁶ Ω m² in the ab plane and 16.2 along c, with a harmonic mean of 16.1."]}, "run_times": {"this_property": ["r²SCAN single point with band energies, 2 runs (7 atoms, 384 k-points): 13 s (bands at 75 k-points) and 14 s (bands at 175 k-points) on 4 vCPUs (Intel Xeon).", "r²SCAN single point with band energies (7 atoms, 384 k-points, bands at 320 k-points): 9 s on 16 vCPUs (Intel Xeon).", "BoltzTraP2, band interpolation and Boltzmann transport, 2 runs (7 atoms, 5 bands): 8 s (75 irreducible k-points) and 9 s (175 irreducible k-points) on 4 vCPUs (Intel Xeon).", "Together these used 5.3 vCPU-minutes."]}}